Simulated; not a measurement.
{"formula": "Ca2MnAl2Si3O13", "space_group": "P2_1/m", "property": "relaxed structure and formation energy", "method": {"name": "r²SCAN+U (U = 1.7 eV on Mn)", "program": "dft", "known_error": "On oxides and halides with a U in our tests, it missed measured formation enthalpies by 0.03 eV per atom and volumes by 1% on average. Its competing phases and elements may have used any of our builds. Put on one zero, their energies agreed within 0.13 meV per atom in nine of ten, but about one magnetic run in fifty ended in another state."}, "notes": ["A learned potential took the relaxation's first steps, and DFT finished it. No distortion of lower symmetry was looked for, except any that an order of spins or orbitals brings, so the crystal may be unstable against one.", "The hull is built from a list of measured and predicted phases of these elements, in the same method. Most of those were relaxed by a learned potential and then loosely by DFT, which in a few left the potential's cell as it was.", "The energies of the metals with a U, and of O₂, F₂ and Cl₂, each have a shift that is fitted to measured formation enthalpies.", "A label such as Ca1 counts that element's sites, in the structure's order.", "In our tests on oxides, the gap in r²SCAN with a U missed measured ones by 0.5 eV on average, and was about as often too wide as too narrow.", "r²SCAN+U can choose the wrong magnetic order, or give one to a crystal that really has none."], "caution": "Some of these results are doubtful; see the notes after them.", "values": {"formation_energy_eV_per_atom": -3.071, "energy_above_hull_meV_per_atom": 67, "band_gap_eV": 0.3, "gap_is_direct": false, "least_direct_gap_eV": 0.35, "density_g_per_cm3": 3.35, "volume_Å3_per_atom": 11.35, "magnetic_order": "ferromagnetic", "kind_of_order_is_decided_in_this_method": false, "net_moment_μB_per_formula_unit": 3.0, "dimensions_of_bonding": 3, "is_polar": false, "nearest_neighbours_Å": {"Si–O": 1.57, "Al–O": 1.7, "Mn–O": 1.87, "Ca–O": 2.25}, "neighbours": {"Ca1": "8 O (6 at 2.25 to 2.63 and 2 at 2.98 Å) [2 more O at 3.14 Å]", "Ca2": "7 O (6 at 2.33 to 2.62 and 1 at 2.95 Å) [3 more O at 3.09 to 3.11 Å]", "Mn": "6 O (4 at 1.87 and 2 at 1.95 Å) [MnO₆ octahedron, angles 83 to 97°]", "Al1": "6 O (2 at 1.79, 2 at 1.92 and 2 at 2.11 Å) [AlO₆ octahedron, uneven bonds, angles 83 to 97°]", "Al2": "4 O (1 at 1.70, 1 at 1.77 and 2 at 1.78 Å) [AlO₄ tetrahedron, angles 102 to 127°]", "Si1 and Si2": "4 O at 1.57 to 1.65 Å [SiO₄ tetrahedron, angles 105 to 115°]", "Si3": "4 O (1 at 1.61, 2 at 1.63 and 1 at 1.72 Å) [SiO₄ tetrahedron, angles 105 to 113°]", "O1": "1 Al at 1.77 Å and 2 Mn at 1.87 Å", "O2": "1 Si at 1.57 Å and 2 Ca at 2.25 and 2.39 Å", "O3": "2 Al at 1.79 Å (106° apart) and 1 Ca at 2.29 Å", "O4": "2 Si at 1.65 Å (140° apart) and 1 Ca at 2.95 Å", "O5": "1 Si at 1.61 Å, 2 Al at 2.11 Å and 1 Ca at 2.62 Å", "O6": "1 Si at 1.59 Å and 1 Al at 1.70 Å (Si–O–Al 171°)", "O7": "1 Si at 1.72 Å and 2 Mn at 1.95 Å", "O8": "1 Si at 1.63 Å, 1 Al at 1.78 Å (Si–O–Al 134°) and 2 Ca at 2.63 and 2.98 Å", "O9": "1 Si at 1.64 Å, 1 Mn at 1.87 Å (Si–O–Mn 124°) and 1 Ca at 2.38 Å", "O10": "1 Si at 1.61 Å, 1 Al at 1.92 Å (Si–O–Al 127°) and 2 Ca at 2.33 and 2.38 Å"}, "shortest_distances_of_other_pairs_Å": {"Mn–Mn": 2.86, "Al–Al": 2.86, "Ca–Al": 3.06, "Si–Si": 3.11, "Mn–Si": 3.11, "Al–Si": 3.14, "Mn–Al": 3.24, "Ca–Si": 3.28, "Ca–Ca": 3.29, "Ca–Mn": 3.73}, "lowest_mixture_of_other_formulas": [{"formula": "Ca3Al2Si3O12", "space_group": "Ia-3d", "share_of_atoms": 0.635, "formation_energy_eV_per_atom": -3.401, "structure_is_from": "the Materials Project"}, {"formula": "MnO2", "space_group": "P4_2/mnm", "share_of_atoms": 0.143, "formation_energy_eV_per_atom": -1.836, "structure_is_from": "the Materials Project"}, {"formula": "Al2SiO5", "space_group": "P-1", "share_of_atoms": 0.127, "formation_energy_eV_per_atom": -3.299, "structure_is_from": "the Materials Project"}, {"formula": "SiO2", "space_group": "P3_221", "share_of_atoms": 0.095, "formation_energy_eV_per_atom": -3.12, "structure_is_from": "the Materials Project"}], "energy_above_that_mixture_meV_per_atom": 67}, "structure": {"cell": {"a": 8.879, "b": 5.729, "c": 10.079, "beta": 111.6}, "sites": [["Ca", "2e", 0.2203, 0.25, 0.5882], ["Ca", "2e", 0.5842, 0.25, 0.8382], ["Mn", "2a", 0, 0, 0], ["Al", "2d", 0.5, 0, 0.5], ["Al", "2e", 0.9769, 0.25, 0.2806], ["Si", "2e", 0.3027, 0.25, 0.981], ["Si", "2e", 0.6014, 0.25, 0.2652], ["Si", "2e", 0.8669, 0.25, 0.675], ["O", "2e", 0.028, 0.25, 0.1268], ["O", "2e", 0.3114, 0.25, 0.8282], ["O", "2e", 0.3699, 0.25, 0.4459], ["O", "2e", 0.4936, 0.25, 0.0919], ["O", "2e", 0.6723, 0.25, 0.6168], ["O", "2e", 0.7884, 0.25, 0.2864], ["O", "2e", 0.9428, 0.25, 0.8588], ["O", "4f", 0.0589, 0.5158, 0.3696], ["O", "4f", 0.2182, 0.0187, 0.0202], ["O", "4f", 0.4401, 0.5185, 0.6645]], "relaxed_in": "r²SCAN+U (U = 1.7 eV on Mn)", "before_relaxation": {"source": "a calculated one from the Alexandria database", "space_group": "P2_1/m", "cell": {"a": 8.903, "b": 5.832, "c": 10.257, "beta": 111.55}, "sites": [["Ca", "2e", 0.2157, 0.25, 0.5963], ["Ca", "2e", 0.5949, 0.25, 0.8388], ["Mn", "2a", 0, 0, 0], ["Al", "2d", 0.5, 0, 0.5], ["Al", "2e", 0.9771, 0.25, 0.2804], ["Si", "2e", 0.3078, 0.25, 0.9809], ["Si", "2e", 0.5999, 0.25, 0.2673], ["Si", "2e", 0.867, 0.25, 0.6731], ["O", "2e", 0.0294, 0.25, 0.1291], ["O", "2e", 0.3243, 0.25, 0.8312], ["O", "2e", 0.3661, 0.25, 0.4499], ["O", "2e", 0.4975, 0.25, 0.0959], ["O", "2e", 0.6695, 0.25, 0.6065], ["O", "2e", 0.7898, 0.25, 0.2944], ["O", "2e", 0.9295, 0.25, 0.851], ["O", "4f", 0.0563, 0.5168, 0.3699], ["O", "4f", 0.2216, 0.0199, 0.0153], ["O", "4f", 0.4459, 0.5199, 0.6639]]}}, "notes_on_the_results": {"notes": ["Through its 8 O, Ca1 shares a face with 1 Ca, edges with 2 Ca, 3 Al and 1 Si, and corners with 2 Al and 5 Si. Through its 7 O, Ca2 shares a face with 1 Ca, edges with 2 Al and 1 Si, and corners with 2 Mn and 6 Si. Through its 6 O, Mn shares edges with 2 Mn, and corners with 2 Ca, 2 Al and 4 Si. Through its 6 O, Al1 shares edges with 4 Ca and 2 Al, and corners with 4 Si. Through its 4 O, Al2 shares an edge with 1 Ca, and corners with 2 Ca, 2 Mn and 3 Si. Through its 4 O, Si1 shares an edge with 1 Ca, and corners with 3 Ca, 2 Mn and 1 Si (Si–O–Si 140°). Through its 4 O, Si2 shares corners with 5 Ca, 3 Al and 1 Si (Si–O–Si 140°). Through its 4 O, Si3 shares an edge with 1 Ca, and corners with 3 Ca, 2 Mn and 4 Al.", "The formation energy is relative to fcc Ca, Mn's fitted energy, fcc Al, diamond Si and O₂'s fitted energy.", "No other structure of this formula was found to lie lower.", "The magnetic order is undecided, since the lowest states are too close to rank with confidence.", "Occupations of the d shells' natural orbitals, out of 1 for each spin, with U = 1.7 eV on Mn: Mn, majority 0.99 × 3, 0.49, 0.45 and minority 0.33, 0.30, 0.16, 0.12, 0.08.", "The electrons with a U may settle in several states, and this is the lowest that a search found in this cell.", "The band gap is indirect, from a point near k = (0.5, 0.44, −0.03) to the zone-boundary point k = (0, 0, 0.5). Both edges of the gap belong to the majority spin. The least direct gap within one spin lies at a point near k = (0.22, 0.33, −0.56). Here k is in the reciprocal axes of the conventional cell."]}, "run_times": {"relaxation_and_ground_state": ["The learned potential PET-OMat, first guess at the structure, which DFT may not use (42 atoms): 11 s on 4 vCPUs (Intel Xeon).", "r²SCAN+U single point, 40 runs: from 9 s (42 atoms, 32 k-points, light settings) to 2.1 min (84 atoms, 48 k-points, spin-polarised) on 16 vCPUs (AMD EPYC), summing to 21 min.", "r²SCAN+U search for the lowest filling of the orbitals, 2 runs (42 atoms, 9 k-points, spin-polarised, light settings): 22 s to 2.2 min each on 4 vCPUs (AMD EPYC).", "r²SCAN+U relaxation, 3 runs (spin-polarised): from 70 s (84 atoms, 24 k-points, 5 steps) to 1.9 min (42 atoms, 96 k-points, 11 steps) on 16 vCPUs (AMD EPYC), summing to 4.5 min.", "r²SCAN+U single point with band energies, 2 runs (42 atoms, 96 k-points, spin-polarised): 89 s (bands at 71 k-points) and 92 s (bands at 108 k-points) on 16 vCPUs (AMD EPYC).", "Together these used 7.7 vCPU-hours."]}}